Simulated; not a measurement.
{"formula": "FeTe2", "space_group": "Pnnm", "property": "the gap and the moments in HISS, a hybrid with two range separations", "method": {"name": "a middle-range hybrid, starting from the crystal as relaxed in r²SCAN", "program": "dft", "run_in": "HISS", "in_general": "HISS has exact exchange only at middle range (Lucero et al., 2012). Spin–orbit coupling and zero-point motion are left out. Allowing for those, in our tests it usually beat HSE06 in main-group semiconductors above 1.5 eV (tetrahedral ones mostly within 0.3), copper and silver halides, and wide-gap ionic crystals, though there it stays too narrow. Narrower gaps were too wide, and transition-metal oxides' by up to 3 eV. The DFT code gives the levels and the moments, and our own scripts find the band edges among them.", "caveats": ["If this gap lies between the filled and the empty d levels of Fe, a hybrid may overstate it, since in pyrite HSE06 sets such levels over 1 eV farther apart than GW does (Zhang and Jiang, 2021, Front. Chem. 9, 747972).", "Spin–orbit coupling, which is left out, may narrow this gap. In our tests on 257 tellurides, pooled over methods from PBE and r²SCAN to hybrids and G₀W₀, it took 0.2 eV off the gap in the median, and up to 0.6.", "The authors of HISS fitted its three parameters partly to the band gaps of a small set of solids, and this crystal may have been among them."]}, "notes": ["The DFT code calculated the crystal as relaxed in r²SCAN, with no atom moved, in HISS, which has exact exchange only at middle range, on PBE: at most 36%, where two electrons are 0.8 Å apart, and none where they meet or are far apart."], "values": {"band_gap_by_HISS_in_eV": 1.34, "excess_of_the_least_direct_gap_over_the_band_gap_by_HISS_in_eV": 0.46}, "structure": {"cell": {"a": 5.246, "b": 6.246, "c": 3.88}, "sites": [["Fe", "2a", 0, 0, 0], ["Te", "4g", 0.2241, 0.363, 0]], "relaxed_in": "r²SCAN", "starting_structure": "a calculated one from the Materials Project"}, "notes_on_the_results": {"notes": ["Band gap (HISS): 1.34 eV, indirect, from a point near k = (0.29, 0, 0) to a point near k = (0, 0, 0.29). The least direct gap is 1.80 eV, at a point near k = (0.29, 0, 0). If this gap lies between the filled and the empty d levels of Fe, a hybrid may overstate it, since in pyrite HSE06 sets such levels over 1 eV farther apart than GW does (Zhang and Jiang, 2021, Front. Chem. 9, 747972). Spin–orbit coupling, which is left out, may narrow this gap. In our tests on 257 tellurides, pooled over methods from PBE and r²SCAN to hybrids and G₀W₀, it took 0.2 eV off the gap in the median, and up to 0.6. r²SCAN's own gap is 0.43 eV, from a point near k = (0.29, 0, 0) to the zone-boundary point k = (0, 0.5, 0.5), and its least direct gap is 0.90 eV. Here k is in the reciprocal axes of the conventional cell."]}, "run_times": {"this_calculation": ["HISS single point with band energies, 2 runs (6 atoms, 175 k-points): 80 s (bands at 1 k-point) and 2.2 min (bands at 12 k-points) on 16 vCPUs."]}}